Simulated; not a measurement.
{"material": "amorphous SiO₂/largely crystalline HfO₂ with an oxide layer of Pr, at 10.9×10¹⁴ cations/cm²", "family": "thinner and thicker dipole layers between amorphous silica and largely crystalline hafnia", "design": {"dopant": "Pr", "codopant": null, "share": 50, "cations": 12}, "added_cations_1e14_per_cm2": {"Pr": 10.88}, "method": "Learned potentials made this structure. NEP89 quenched the two films, and PET-MAD relaxed them, and then, with every mass set to 25 u, melted the middle of the stack at 5000 K, held it at 3200 K for 4.5 ps, cooled it to 1400 K in 9 ps and then to 100 K, and relaxed it. r²SCAN in our DFT code at 500 eV (PAW, Γ point, dipole correction) then relaxed it for up to 12 steps, towards 0.12 eV/Å. Atoms tagged 0 stayed where the potentials put them, and those tagged 2 moved as one body. The undoped stacks' and crystalline oxides' values were calculated beforehand in our DFT code, with the same PAW files. A threshold shift is the vacuum step of a blank, which is the same stack with a layer of HfO₂, less this stack's. The learned potential is poor for open 4f shells, so it melted La in place of Pr, and only the DFT relaxation tells the two apart. There Pr is trivalent, with its 4f electrons held in the core, so their levels are left out of the gap. The blank's layer has as many cations as this one. What HSE06 adds to the blank is taken from a blank with eight. No cell was tested for whether bonds still join the silica to the hafnia.", "check_against_measurements": "At this dose the method failed its check. With La, Al and Y, mean shifts from the blank were 0.37 V off, where predicting no shift gives 0.29, though the three came out in the measured order. From the stack with no layer, which wasn't the check's zero, they were 0.20 V off. The measured values were interpolated or scaled from other doses, and the other elements and quantities are unchecked at this one. No measured shift was compared for Pr.", "limits": "There is no silicon channel, gate metal or fixed charge, and the layer was put at the interface by hand. The potentials have no explicit long-range electrostatics. PET-MAD's energies favour large dipoles more than r²SCAN's do, so it probably exaggerates differences between layers. The slab's free faces can set its gap. The melt's height is fixed by an assumed volume for each oxide, which the added thickness mostly repeats.", "note": "This is one small glass. Its step scatters from glass to glass by 0.6 to 1.2 V, depending on the layer, so only the mean of many is a prediction. A state's shares are as our DFT code divides it among the atoms, and another division would give other shares.", "caution": "Some of these results are doubtful; see the notes after them.", "zero_of_the_shifts": "The blank only adds HfO₂ to HfO₂, which should shift nothing, yet its vacuum step lies 0.41 ± 0.05 V from that of the stack with no layer, for an unknown cause. So the zero of these shifts is unsure by about that much, and those from the blank were mostly more negative than the measured ones.", "threshold_shift_of_all_cells_V": {"mean": -0.858, "standard_error": 0.08, "cells": 127, "mean_from_the_stack_with_no_layer": -0.445}, "r2SCAN": {"vacuum_step_hafnia_less_silica_eV": -0.748, "slab_gap_eV": 4.318, "highest_filled_state_shares": {"O": 0.93, "Si": 0.0, "Hf": 0.01, "Pr": 0.06}, "lowest_empty_state_shares": {"O": 0.4, "Si": 0.0, "Hf": 0.59, "Pr": 0.01}, "threshold_shift_V": -1.175, "largest_force_left_eV_per_angstrom": 0.131, "dopants": {"Pr": {"effective_coordination_number": 5.42, "oxygen_bond_angstrom": 2.4, "share_of_its_oxygens_on_Si": 0.45, "share_of_its_oxygens_on_Hf": 0.39}}, "Si_O_Si_bridges": 41, "oxygens_on_one_Si": 14, "O_O_bonds": 0}, "structure_from_the_learned_potentials": {"cell_angstrom": [10.5, 10.5, 31.0], "elements": "O O O O O O Si O Si Si Si O O O O O Si Si Si O O O O O O Si Si Si O O O Si O O O O Si O O O O Si O O O O Si Si O O Si Si O O Si O O O O O Si Si Si Si O O O Si O O O Si O O Hf O O Hf Hf Hf O O O Hf O O O O Hf O O O Hf O O Hf O O O O Hf O Hf O O Hf O O O O O O Hf Hf Hf O Hf Hf O O O Hf Hf O Hf O O O Hf O Hf O O O O O O O O Hf Hf O O Hf Pr O O O Pr Pr Pr O O Pr O Pr O Pr O O Pr Pr Pr O O Pr Pr O O O O O O O", "tags": "010001100100101110101101100111011110100001101111011100001100000110101010222211121121122122122121222111221222211122111111122211121211212121222211111111111111111111111111111111", "positions_angstrom": [[2.609, 7.785, 8.285], [8.832, 8.966, 11.537], [5.663, 5.964, 8.502], [4.306, 8.141, 6.336], [8.296, 1.01, 6.173], [7.068, 9.667, 9.843], [1.003, 2.087, 16.5], [8.242, 5.737, 7.497], [5.286, 4.387, 8.436], [0.443, 3.732, 14.028], [10.488, 8.053, 6.451], [6.395, 3.799, 7.426], [1.602, 3.297, 12.925], [2.153, 3.563, 5.717], [5.435, 3.689, 9.891], [1.23, 9.706, 9.519], [2.422, 4.2, 11.827], [8.825, 5.439, 6.01], [1.266, 8.146, 9.114], [3.838, 4.085, 7.774], [5.067, 0.63, 10.509], [2.13, 5.727, 12.271], [0.274, 1.742, 6.006], [6.763, 4.484, 12.052], [2.086, 8.141, 12.763], [6.728, 1.001, 6.503], [0.624, 3.317, 6.251], [1.191, 7.064, 12.032], [7.786, 7.094, 9.783], [9.988, 0.644, 10.901], [6.477, 1.127, 8.131], [5.88, 0.095, 9.248], [1.023, 7.22, 10.413], [5.038, 7.704, 14.168], [9.557, 3.981, 13.197], [6.797, 8.0, 7.521], [0.807, 3.378, 9.389], [1.538, 8.068, 5.933], [9.853, 0.628, 8.201], [2.889, 5.972, 6.261], [6.051, 10.086, 6.08], [6.211, 8.523, 13.42], [1.26, 1.822, 9.458], [4.785, 4.361, 5.357], [4.021, 4.068, 12.057], [2.024, 4.064, 10.266], [4.983, 0.737, 12.142], [0.305, 0.536, 9.517], [9.567, 6.902, 5.713], [9.936, 3.812, 10.096], [9.384, 10.386, 12.201], [7.521, 8.444, 10.772], [9.976, 4.324, 5.681], [4.895, 9.647, 8.401], [7.15, 6.618, 8.314], [6.222, 2.207, 5.52], [1.866, 8.221, 15.577], [10.226, 6.718, 12.644], [7.487, 4.775, 5.248], [0.604, 3.731, 7.805], [3.409, 4.463, 6.24], [5.507, 8.925, 7.083], [6.265, 3.812, 5.806], [5.492, 3.653, 11.518], [3.502, 0.844, 12.651], [0.049, 7.833, 8.102], [5.776, 2.204, 12.294], [2.859, 7.511, 6.701], [6.534, 7.863, 11.913], [9.984, 9.557, 6.102], [8.369, 0.824, 13.038], [9.77, 0.587, 6.594], [8.847, 3.7, 23.738], [1.854, 8.951, 23.745], [7.098, 10.365, 24.224], [3.598, 1.305, 25.753], [0.116, 4.51, 21.914], [1.779, 8.809, 21.569], [1.99, 3.616, 21.591], [5.349, 2.452, 25.326], [6.987, 6.02, 18.174], [3.518, 0.944, 18.341], [3.603, 8.996, 25.704], [0.082, 0.881, 19.562], [3.616, 2.411, 21.869], [1.85, 6.229, 23.936], [7.1, 6.556, 25.748], [3.578, 7.665, 21.946], [7.099, 5.115, 24.222], [1.85, 3.702, 23.741], [8.785, 9.982, 20.014], [5.352, 3.698, 23.74], [3.599, 10.364, 24.227], [7.083, 7.625, 21.765], [8.849, 8.949, 23.742], [6.972, 6.178, 20.202], [0.101, 6.556, 25.75], [5.348, 0.978, 23.938], [7.1, 1.306, 25.748], [7.508, 1.488, 18.586], [8.968, 8.636, 18.312], [1.796, 10.13, 20.001], [8.848, 2.453, 25.323], [3.601, 3.747, 25.698], [5.217, 4.902, 20.059], [1.852, 7.7, 25.328], [1.85, 0.979, 23.937], [0.099, 1.307, 25.751], [3.601, 6.554, 25.748], [3.604, 4.941, 22.109], [1.604, 2.1, 20.334], [4.558, 9.154, 16.918], [0.099, 10.366, 24.226], [3.6, 5.115, 24.222], [8.909, 8.712, 21.648], [5.274, 7.454, 19.97], [5.329, 3.531, 21.595], [3.573, 0.961, 20.36], [0.159, 7.543, 21.533], [2.155, 3.176, 16.619], [1.452, 0.584, 16.064], [5.35, 7.701, 25.324], [1.85, 2.452, 25.326], [0.099, 8.997, 25.701], [5.393, 8.808, 21.598], [5.458, 10.207, 20.098], [7.053, 4.927, 22.021], [8.849, 0.976, 23.936], [3.656, 6.319, 20.507], [5.348, 8.95, 23.739], [7.137, 0.97, 20.456], [5.292, 2.198, 20.027], [5.35, 6.227, 23.933], [7.579, 9.223, 17.089], [7.097, 8.998, 25.698], [2.27, 4.797, 19.926], [7.1, 3.749, 25.7], [7.046, 2.416, 21.86], [0.096, 3.748, 25.697], [0.099, 5.116, 24.223], [8.85, 7.701, 25.327], [8.85, 6.228, 23.936], [0.091, 10.044, 22.096], [8.726, 3.621, 21.621], [2.37, 9.262, 17.67], [2.173, 7.498, 19.717], [9.924, 7.091, 17.434], [3.588, 10.155, 22.009], [5.697, 0.668, 17.376], [3.828, 3.899, 17.901], [7.567, 2.954, 13.985], [8.559, 4.668, 19.902], [0.851, 5.092, 14.808], [0.188, 6.036, 19.678], [4.003, 5.938, 16.705], [2.15, 10.085, 13.986], [5.668, 3.072, 16.989], [8.904, 5.285, 11.31], [9.266, 1.955, 20.673], [7.148, 10.12, 22.106], [9.512, 6.491, 15.133], [7.746, 3.69, 17.622], [8.952, 10.408, 15.329], [8.689, 7.41, 19.909], [7.583, 1.528, 15.724], [2.941, 6.5, 14.727], [5.878, 7.359, 16.611], [0.084, 2.54, 15.119], [8.098, 4.828, 15.52], [5.773, 10.076, 12.991], [7.536, 8.475, 14.383], [10.452, 9.885, 18.042], [0.033, 2.054, 17.838], [10.432, 9.976, 13.365]]}, "structure_after_r2SCAN": {"cell_angstrom": [10.5, 10.5, 31.0], "elements": "O O O O O O Si O Si Si Si O O O O O Si Si Si O O O O O O Si Si Si O O O Si O O O O Si O O O O Si O O O O Si Si O O Si Si O O Si O O O O O Si Si Si Si O O O Si O O O Si O O Hf O O Hf Hf Hf O O O Hf O O O O Hf O O O Hf O O Hf O O O O Hf O Hf O O Hf O O O O O O Hf Hf Hf O Hf Hf O O O Hf Hf O Hf O O O Hf O Hf O O O O O O O O Hf Hf O O Hf Pr O O O Pr Pr Pr O O Pr O Pr O Pr O O Pr Pr Pr O O Pr Pr O O O O O O O", "tags": "010001100100101110101101100111011110100001101111011100001100000110101010222211121121122122122121222111221222211122111111122211121211212121222211111111111111111111111111111111", "positions_angstrom": [[2.609, 7.785, 8.285], [8.692, 9.024, 11.645], [5.663, 5.964, 8.502], [4.306, 8.141, 6.336], [8.296, 1.01, 6.173], [7.11, 9.689, 9.771], [1.199, 2.422, 16.276], [8.242, 5.737, 7.497], [5.286, 4.387, 8.436], [0.402, 3.955, 13.91], [10.488, 8.053, 6.451], [6.395, 3.799, 7.426], [1.619, 3.428, 12.914], [2.153, 3.563, 5.717], [5.431, 3.653, 9.854], [1.239, 9.717, 9.5], [2.436, 4.28, 11.79], [8.825, 5.439, 6.01], [1.269, 8.16, 9.099], [3.838, 4.085, 7.774], [5.094, 0.667, 10.488], [2.164, 5.813, 12.227], [0.274, 1.742, 6.006], [6.741, 4.62, 11.94], [2.002, 8.227, 12.649], [6.728, 1.001, 6.503], [0.624, 3.317, 6.251], [1.164, 7.093, 11.958], [7.807, 7.126, 9.762], [9.989, 0.585, 10.921], [6.477, 1.127, 8.131], [5.887, 0.1, 9.238], [1.011, 7.189, 10.343], [4.788, 7.859, 13.978], [9.568, 4.021, 12.99], [6.797, 8.0, 7.521], [0.787, 3.381, 9.392], [1.538, 8.068, 5.933], [9.853, 0.628, 8.201], [2.889, 5.972, 6.261], [6.051, 10.086, 6.08], [6.081, 8.506, 13.258], [1.248, 1.826, 9.484], [4.785, 4.361, 5.357], [4.032, 4.132, 12.0], [1.994, 4.11, 10.244], [5.053, 0.804, 12.116], [0.295, 0.537, 9.53], [9.567, 6.902, 5.713], [9.885, 3.777, 10.029], [9.329, 10.436, 12.263], [7.48, 8.48, 10.746], [9.976, 4.324, 5.681], [4.895, 9.647, 8.401], [7.15, 6.618, 8.314], [6.222, 2.207, 5.52], [1.925, 8.47, 15.493], [10.172, 6.782, 12.504], [7.487, 4.775, 5.248], [0.604, 3.731, 7.805], [3.409, 4.463, 6.24], [5.507, 8.925, 7.083], [6.265, 3.812, 5.806], [5.498, 3.718, 11.471], [3.591, 0.941, 12.657], [0.049, 7.833, 8.102], [5.831, 2.284, 12.242], [2.859, 7.511, 6.701], [6.359, 7.885, 11.739], [9.984, 9.557, 6.102], [8.414, 0.99, 13.057], [9.77, 0.587, 6.594], [8.953, 4.18, 23.36], [1.96, 9.431, 23.367], [7.204, 10.844, 23.845], [3.704, 1.785, 25.374], [0.218, 4.975, 21.526], [1.9, 9.213, 21.211], [2.089, 4.056, 21.237], [5.455, 2.932, 24.948], [7.192, 6.582, 17.817], [3.598, 1.512, 18.028], [3.709, 9.476, 25.325], [0.165, 1.192, 19.36], [3.741, 2.882, 21.512], [1.956, 6.709, 23.557], [7.206, 7.035, 25.369], [3.691, 8.095, 21.536], [7.205, 5.594, 23.844], [1.956, 4.181, 23.363], [8.849, 10.343, 19.682], [5.458, 4.178, 23.361], [3.705, 10.844, 23.849], [7.152, 8.064, 21.405], [8.955, 9.429, 23.363], [7.076, 6.614, 19.836], [0.207, 7.035, 25.372], [5.454, 1.457, 23.56], [7.206, 1.786, 25.37], [7.712, 1.912, 18.332], [9.018, 8.931, 18.012], [1.947, 10.53, 19.646], [8.954, 2.932, 24.945], [3.707, 4.226, 25.319], [5.335, 5.321, 19.646], [1.958, 8.18, 24.949], [1.956, 1.458, 23.559], [0.205, 1.786, 25.372], [3.707, 7.033, 25.37], [3.716, 5.414, 21.716], [1.672, 2.459, 20.134], [4.634, 9.646, 16.588], [0.205, 10.846, 23.848], [3.706, 5.594, 23.843], [9.004, 9.114, 21.31], [5.382, 7.893, 19.576], [5.447, 3.995, 21.228], [3.665, 1.42, 20.044], [0.289, 7.977, 21.224], [2.309, 3.543, 16.183], [1.541, 0.892, 15.808], [5.456, 8.181, 24.945], [1.956, 2.932, 24.947], [0.205, 9.477, 25.323], [5.488, 9.247, 21.216], [5.569, 10.647, 19.712], [7.168, 5.386, 21.642], [8.955, 1.456, 23.557], [3.762, 6.75, 20.072], [5.454, 9.429, 23.36], [7.254, 1.412, 20.158], [5.413, 2.639, 19.683], [5.456, 6.706, 23.555], [7.738, 9.585, 16.71], [7.203, 9.477, 25.32], [2.376, 5.174, 19.543], [7.206, 4.228, 25.321], [7.146, 2.878, 21.535], [0.202, 4.228, 25.318], [0.205, 5.596, 23.845], [8.956, 8.181, 24.948], [8.956, 6.708, 23.558], [0.202, 10.518, 21.659], [8.838, 4.051, 21.25], [2.49, 9.678, 17.419], [2.25, 7.917, 19.34], [10.016, 7.4, 17.196], [3.707, 10.6, 21.659], [5.86, 1.075, 17.129], [3.906, 4.132, 17.68], [7.582, 3.139, 13.838], [8.658, 5.042, 19.507], [0.72, 5.359, 14.641], [0.291, 6.447, 19.362], [4.047, 6.267, 16.64], [2.171, 10.137, 13.841], [5.744, 3.438, 16.664], [8.891, 5.32, 11.201], [9.374, 2.336, 20.425], [7.244, 10.55, 21.757], [9.381, 6.872, 14.908], [7.802, 4.096, 17.316], [9.346, 10.982, 15.443], [8.826, 7.77, 19.666], [7.704, 1.921, 15.674], [2.837, 6.606, 14.715], [5.863, 7.772, 16.311], [0.072, 2.792, 15.039], [8.148, 5.049, 15.225], [5.868, 10.123, 12.9], [7.337, 8.189, 14.248], [10.478, 10.222, 17.724], [0.304, 2.37, 17.649], [10.373, 10.006, 13.438]]}, "notes_on_the_results": {"known_limit": "Where our DFT code holds a lanthanide's 4f shell in the core, it uses pslibrary's PAW files with an added f projector. That projector was set by agreement with VASP, so a repeat in VASP isn't wholly independent. "}, "run_times": ["melt and quench of 2 cells with the learned potential PET-MAD, 64 runs (174 atoms): 2,315 to 6,805 s each on 4 vCPUs (AMD EPYC, Intel Xeon).", "r²SCAN relaxation in our DFT code, 128 runs (174 atoms): 188 to 1,014 s each on 16 vCPUs (AMD EPYC, Intel Xeon).", "HSE06 single point in our DFT code, 4 runs (174 atoms): 614 to 946 s each on 16 vCPUs (AMD EPYC, Intel Xeon)."]}